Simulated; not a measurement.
{"formula": "Sc3ZnN", "space_group": "Pm-3m", "property": "vacancy", "of": {"defect": "N vacancy", "charge": 0}, "method": {"name": "r²SCAN supercell, relaxed in a fixed cell", "program": "dft", "known_error": "In 25 pure metals the vacancy's energy was 0.3 eV from the measured one on average and up to 1.1 eV off; no alloy or metallic compound was checked, and of magnetic compounds only two oxides, whose O vacancies were 0.3 and 0.9 eV too high."}, "notes": ["It is in a supercell of 50 atoms that repeats every 9.8 Å.", "In the compound the chemical potential of N is at most its element's, and wherever it is lower, the vacancy costs less by as much."], "caution": "The crystal's structure or ground state is in some doubt; see the notes after the results.", "values": {"formation_energy_with_its_atom_put_in_its_element_eV": 4.99, "the_same_with_no_atom_moved_eV": 5.08, "element_as": "N₂ molecules", "change_of_net_moment_muB": 0.0}, "structure": {"cell": {"a": 4.387}, "sites": [["Sc", "3c", 0, 0.5, 0.5], ["Zn", "1a", 0, 0, 0], ["N", "1b", 0.5, 0.5, 0.5]], "relaxed_in": "r²SCAN", "starting_structure": "a calculated one, made by putting other elements into a structure from the Materials Project or the Crystallography Open Database and relaxing it with the learned potential PET-OMat"}, "ground_state": {"method": "r²SCAN", "program": "dft", "energy_above_hull_meV_per_atom": 11, "magnetic_order": "none"}, "notes_on_the_results": {"notes": ["Relaxing moves the nearest atoms: 6 Sc by 0.04 Å outwards.", "A learned potential (PET-OMat) gave DFT its first guess, and found no other low minimum by pushing the atoms around this vacancy.", "The remaining notes are on the crystal's structure and ground state.", "The crystal lies 11 meV per atom above another structure of this formula, one from OQMD in space group R-3c."]}, "run_times": {"this_property": ["The learned potential PET-OMat, relaxations of a supercell with a vacancy (49 atoms, 1 defect position): 43 s on 16 vCPUs (AMD EPYC).", "r²SCAN relaxation in a fixed cell, 2 runs (3×3×3 k-mesh, 3 steps): 28 s (49 atoms) and 35 s (50 atoms) on 16 vCPUs (AMD EPYC).", "r²SCAN single point, 2 runs (49 atoms): 5 s (3×3×3 k-mesh, spin-polarised) and 6 s (180 k-points) on one H100 GPU.", "r²SCAN single point, 2 runs (49 atoms, 3×3×3 k-mesh): 22 s and 3.2 min (spin-polarised) on 16 vCPUs.", "r²SCAN single point, 2 runs (5 atoms): 5 s (270 k-points) and 29 s (1,800 k-points) on 4 vCPUs (Intel Xeon 6975P-C).", "Together these used 87 vCPU-minutes and 11 s of an H100.", "Its runs, timed or not, include those on the perfect crystal, but not any shared ones behind its element's energy."]}}